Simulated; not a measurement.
{"title": "A matched pair for the selective deposition of SiO₂: Si(OH)(OtBu)₃, with SiMe₃(NMe₂) as the inhibitor, on W(110) and on Si₃N₄", "precursor": "Si(OH)(OtBu)₃ [tris(tert-butoxy)(hydroxy)silane]", "inhibitor": "SiMe₃(NMe₂) [(dimethylamino)trimethylsilane]", "co-reactant": "H₂O [water]", "series": ["Selective deposition: each precursor, after SiMe₃(NMe₂) [(dimethylamino)trimethylsilane], on two surfaces. The first is bare W(110), and the second is amorphous Si₃N₄ with 4.3 NH₂ and 4.3 NH per nm²"], "method": "Plane-wave PAW DFT, on periodic slabs. Learned potentials quenched any glass and proposed the poses and paths, and r²SCAN+rVV10 refined the lowest, so it gives the structures, bond lengths and charges. The other functionals' energies are single points on those structures, with hybrids only where the slab has a gap. A lower pose or path may exist, and only a few sorts of first reaction were searched. On a layer those were up to three sorts at what is left of the surface, and one attack on the inhibitor.", "known_errors": "Such calculations failed our test of whether they predict a measured selectivity. A kinetic rule, which we fixed beforehand, turned their energies into a call of growth on one surface, on the other, or with no selectivity. It was right for 22 of 50 published cases (44%), where always saying “no selectivity” is right for 25. Of the 25 selective cases it got 6 and had 3 backwards, and it called 9 of the other 25 selective. Where all the functionals agreed it was right for 19 of 38. On 24 further cases it got 11, as does that same guess. This tests the slabs, the energies and that rule together, and says nothing of any one energy's accuracy. The simpler comparisons of rates that are given here weren't tested themselves, and neither they nor the methods' agreement should be read as a forecast of whether or where a film grows. Each surface is one small, ideal patch, which is taken to stay as it is. A rate is that of the most reactive site that was found, however scarce, so a face with few such sites can seem as reactive as one with many. Steps, grain boundaries, dirt, later reactions, the precursor's decomposition in the gas and the growth of nuclei are left out, so a ratio of first steps' rates isn't a film's selectivity. This method's transition states missed our check against measurements: r²SCAN+rVV10 put 18 of 19, mostly of small molecules on silicon and metals, lower against the gas than experiments do, and was off by 0.38 eV on average (76% of their mean size, or 3.7 decades in a rate at 250 °C), and rev-vdW-DF2 by 0.30 eV (59%). A second check judged r²SCAN+rVV10's mean errors by pass marks that we fixed beforehand. Its measurements are mostly of small molecules, and its desorptions mostly of weakly bound ones, near 200 K. The 55 free-energy barriers to desorption from metals were 22% off, mostly too high, which passes, but is no better than guessing one value for all (rev-vdW-DF2 was 30% off, mostly too low, and misses). Without Au and Ag r²SCAN+rVV10's error is 32%, which would miss. The 31 on bare oxides and graphite were 18% off, which passes (rev-vdW-DF2 was 29% off, and misses). The 20 prefactors of desorption were 1.5 decades off, mostly too high, which only just passes, but is no better than guessing one value for all. The 16 free-energy barriers to a first reaction on metals were 26% off, mostly too low, which misses (rev-vdW-DF2 was 26% off, mostly too low, and misses). The 14 free-energy barriers to a layer's decomposition on metals were 51% off, mostly too high, which misses, and is no better than guessing one value for all (rev-vdW-DF2 was 50% off, and misses). The worst was four times too high, in a perfect layer that left its fragments no free site, and 3 more layers gave no value. The 10 chances that a precursor reacts at a collision were 4.2 decades off, too high in 8, which misses, and is no better than guessing one value for all (rev-vdW-DF2 was 4.0 decades off, too high in 8, and misses). About half of those references are our estimates from the dose that saturates a face, whereas the calculation is for its best site. The 12 chances that H₂ or CH₄ reacts at a collision with a metal were 1.6 decades off, too high in 12, which passes (rev-vdW-DF2 was 1.0 decades off, too high in 10, and passes). The 43 full layers' densities were 27% off, which misses. On metals the outcome was right for 42 of 43 molecules that react on heating, and 18 of 27 that leave whole, which misses. Another 5 of its slowest cases hadn't ended. No rate was checked for a precursor of Mo, Ru or Hf, on a native oxide, or for any precursor on a layer. The Si₃N₄ slab isn't in its lowest form. The values here count from the slab as it was prepared, unless they say otherwise.", "definitions": "Energies are electronic ones, in eV, with no zero-point term. A binding energy, a top and a reaction energy count from the surface and the molecule apart, and are negative where they lie lower. A reaction's top is its highest saddle, or what stands in for one, and its products may lie higher still. Its barrier is that top above the whole molecule's bound state, as it's given. No barrier was searched between that state and the gas or a path's start, so the desorption barrier is taken as the binding's size. A reaction's values are those of the site where its path was followed, and its product may lie lower at another. A table of the fastest reaction's rates takes each method's own fastest at each temperature. But on a layer each reaction's way in from the gas was followed too, and gives the top where it's the harder step. A layer's loss counts from the intact layer, with any co-reactant apart. It's that of one of the better-held molecules, so a weaker one may go sooner, and the last ones later. A method that has no value for it is given r²SCAN+rVV10's in the fates. Those and the uptakes are a freshly dosed layer's, before any co-reactant. A star marks what is bound to the surface, and ·H a molecule or ligand that has taken up a hydrogen.", "rates": {"about": "Rates are by transition-state theory, from each named method's energies on r²SCAN+rVV10's structures, with a value for each temperature. The spread is the range of the methods' logarithms. rev-vdW-DF2 and optB88-vdW are close kin, so their agreement shows little. Gases are ideal, with their translation, rigid rotation, symmetry number and spin. Calculated vibrations are r²SCAN+rVV10's harmonic ones, of the whole molecule and of the surface's light atoms that it engages. A small imaginary one counts as real, and any under 50 cm⁻¹ is raised to that. Estimated vibrations come from a rule of ours, which turns a gas's rigid motions into soft vibrations and is fitted to calculated ones, so their prefactors are only typical ones. On 919 calculated states, most of them outside that fit, it misses the free energy's thermal part by 12% on average (about 13-fold in a rate at 280 °C), and by far more with bulky ligands, so it's shifted to match a like calculated state where there is one. For a bulky precursor that is bonded or reacting on an insulator's layer, that shift instead comes from fits of ours to how tightly its structure is held, made on about 4,000 calculated states. With each face left out in turn, they miss those states' thermal part by 5% on average (about threefold in a rate at 250 °C). They're less sure in the most crowded states, and at a top that is no saddle. On a conductor's layer the same fits are used, and are less sure, since they were made on insulators. They're corrected there by half of their mean miss on the clean face, for that precursor or else for others. Every site is taken to cover 0.2 nm², to match the calculated one, to ignore its neighbours and to trap each molecule that strikes it while it's empty. Desorption follows from that by detailed balance. “At once” marks a constant over kT/h, about 10¹³ s⁻¹, where this theory fails and no spread is given. A reaction's rate is how fast an unreacted site is converted for good, if that were its only reaction. A product can fall back until its by-product leaves, or until a further step uses it up, which is assumed to take a second. Only the time that a site spends unreacted is counted, so a rate can exceed that step's. A layer's group that leaves as a molecule counts as lost only once it's in the gas. An H atom that splits off an arriving molecule on a metal is assumed not to return. The rate includes the wait for a molecule, so it can't exceed the collisions, and methods that all reach that limit may still differ on the barrier. Tunnelling, other conformers and a weakly bound molecule's free gliding are left out, so the spread isn't the whole error. These are single steps on an ideal face, and not rates of growth.", "celsius": [150, 250, 350], "pressures_Pa": {"precursor": 10, "inhibitor": 100, "co-reactant": 100}}, "surfaces": {"W(110)": {"is": "bare W(110)", "work_function_eV": {"r²SCAN+rVV10": 4.99}}, "Si₃N₄": {"is": "amorphous Si₃N₄ with 4.3 NH₂ and 4.3 NH per nm²", "note": "This is one patch of 1.2 nm² of one glass, whose sites differ from each other and from other patches'. Its top has tetrahedra that share an edge, which may be unusually reactive.", "slab's_band_edges_from_the_vacuum_eV": {"r²SCAN+rVV10": {"highest_filled": -4.53, "lowest_empty": -0.76}, "HSE06-D3(BJ)": {"highest_filled": -5.15, "lowest_empty": -0.75}}}}, "precursor_on_the_clean_surfaces": {"W(110)": {"cell": "1.13 nm², 64 atoms before the gas, 3×3 k-points and 540 eV", "doubts": ["Some of these results are doubtful; see the notes after them."], "whole_molecule": {"held_by": "2 bonds between its Si and the face's W and 4 bonds between its O and the face's W", "shortest_distances_Å": {"its Si to the face's W": 2.66, "its O to the face's W": 2.16}, "its_most_stretched_bond": "Si–O, by 22%", "bader_charge_of_the_bound_molecule_e": -1.03, "binding_energy_eV": {"r²SCAN+rVV10": -2.05, "rev-vdW-DF2": -1.57, "optB88-vdW": -1.61, "spread": "0.48 eV (23%)"}, "vibrations": "calculated", "desorption": {"log10_prefactor_per_second_at_250_C": 20.9, "log10_rate_constant_per_second": {"r²SCAN+rVV10": [-3.9, 0.8, 4.0], "rev-vdW-DF2": [1.8, 5.5, 7.9], "optB88-vdW": [1.3, 5.1, 7.6], "spread": [5.7, 4.7, 3.9]}}}, "fastest_reaction_by_r²SCAN+rVV10_at_250_C": {"equation": "Si(OH)(OtBu)₃ → Si(OH)(OtBu)₂* + OtBu*", "doubts": ["Some of these results are doubtful; see the notes after them."], "sort": "scission of its Si–OtBu bond", "lengths_at_its_top_Å": {"Si–O, parting": 1.96}, "bader_charge_of_the_gas's_atoms_at_its_end_e": -1.26, "barrier_eV": {"r²SCAN+rVV10": 0.19, "rev-vdW-DF2": 0.08, "optB88-vdW": 0.06, "spread": "0.13 eV (68%)"}, "top_eV": {"r²SCAN+rVV10": -1.87, "rev-vdW-DF2": -1.49, "optB88-vdW": -1.55, "spread": "0.38 eV (20%)"}, "reaction_energy_eV": {"r²SCAN+rVV10": -3.33, "rev-vdW-DF2": -2.8, "optB88-vdW": -2.87, "spread": "0.53 eV (16%)"}, "vibrations": "calculated and estimated", "log10_prefactor_per_second_at_250_C": 12.8, "notes_on_the_results": {"doubts": ["On its path the molecule comes near its periodic image, so the values include that contact.", "Its reaction energy is that of a lower form of the product, to which no way was calculated."]}}, "log10_rate_of_the_fastest_reaction_per_site_per_second": {"r²SCAN+rVV10": [4.2, 4.2, 4.1], "rev-vdW-DF2": [4.2, 4.2, 4.1], "optB88-vdW": [4.2, 4.2, 4.1], "spread": [0.0, 0.0, 0.0]}, "other_reactions": [{"equation": "Si(OH)(OtBu)₃ → Si(OtBu)₃* + OH*", "doubts": ["Some of these results are doubtful; see the notes after them."], "r²SCAN+rVV10": {"reaction_energy_eV": -2.61}, "notes_on_the_results": {"doubts": ["On its path the molecule comes near its periodic image, so the values include that contact."]}}, {"equation": "Si(OH)(OtBu)₃ → C₁₂H₂₇O₄Si* + H*, by C–H scission", "doubts": ["Some of these results are doubtful; see the notes after them."], "r²SCAN+rVV10": {"reaction_energy_eV": -2.7}, "notes_on_the_results": {"doubts": ["On its path the molecule comes near its periodic image, so the values include that contact."]}}], "notes_on_the_results": {"doubts": ["The bound molecule comes within 2.5 Å of its periodic image, so its energy includes that contact.", "The bound molecule has a bond far longer than in the gas (Si–O, by 22%), so it's only loosely called whole."]}}, "Si₃N₄": {"cell": "1.16 nm², 105 atoms before the gas, 1×1 k-points and 540 eV", "doubts": ["Some of these results are doubtful; see the notes after them."], "whole_molecule": {"held_by": "1 hydrogen bond between its H and the face's N and 1 hydrogen bond between its O and the face's H", "shortest_distances_Å": {"its H to the face's N": 1.81, "its O to the face's H": 2.13}, "its_most_stretched_bond": "O–H, by 4%", "bader_charge_of_the_bound_molecule_e": -0.05, "binding_energy_eV": {"r²SCAN+rVV10": -1.44, "rev-vdW-DF2": -1.31, "optB88-vdW": -1.69, "HSE06-D3(BJ)": -1.58, "ωB97M-V": -1.52, "spread": "0.38 eV (26%)"}, "vibrations": "calculated", "desorption": {"log10_prefactor_per_second_at_250_C": 19.6, "log10_rate_constant_per_second": {"r²SCAN+rVV10": [3.5, 6.6, 8.7], "rev-vdW-DF2": [5.0, 7.8, 9.7], "optB88-vdW": [0.6, 4.2, 6.7], "HSE06-D3(BJ)": [1.8, 5.3, 7.6], "ωB97M-V": [2.6, 5.8, 8.1], "spread": [4.4, 3.6, 3.0]}}}, "fastest_reaction_by_r²SCAN+rVV10_at_250_C": {"equation": "Si(OH)(OtBu)₃ → C₁₂H₂₇O₄Si* + H*, by O–H scission, opening one of the face's Si–N bonds", "doubts": ["Some of these results are doubtful; see the notes after them."], "sort": "scission of its O–H bond", "lengths_at_its_top_Å": {"O–H, parting": 1.91, "N–Si, parting": 1.84, "H–N, forming": 1.04, "O–Si, forming": 2.93}, "bader_charge_of_the_gas's_atoms_at_its_end_e": -0.44, "barrier_eV": {"r²SCAN+rVV10": 0.91, "rev-vdW-DF2": 0.85, "optB88-vdW": 0.82, "HSE06-D3(BJ)": 0.98, "ωB97M-V": 0.92, "spread": "0.16 eV (18%)"}, "top_eV": {"r²SCAN+rVV10": -0.53, "rev-vdW-DF2": -0.46, "optB88-vdW": -0.87, "HSE06-D3(BJ)": -0.6, "ωB97M-V": -0.6, "spread": "0.41 eV (77%)"}, "reaction_energy_eV": {"r²SCAN+rVV10": -1.85, "rev-vdW-DF2": -1.64, "optB88-vdW": -2.09, "HSE06-D3(BJ)": -1.88, "ωB97M-V": -1.95, "spread": "0.45 eV (24%)"}, "vibrations": "calculated", "log10_prefactor_per_second_at_250_C": 12.6, "notes_on_the_results": {"doubts": ["By r²SCAN+rVV10 at 250 °C its product mostly falls back, so its rate rests on the assumed further step, and would be higher if that is quicker.", "On its path the molecule comes near its periodic image, so the values include that contact.", "A path with a saddle 0.13 eV lower was passed over, for its poorer product or its other stages.", "Its reaction energy is that of a lower form of the product, to which no way was calculated."]}}, "log10_rate_of_the_fastest_reaction_per_site_per_second": {"r²SCAN+rVV10": [1.9, 0.6, -2.0], "rev-vdW-DF2": [1.6, -1.4, -3.7], "optB88-vdW": [3.0, 2.8, 0.0], "HSE06-D3(BJ)": [1.1, 1.0, -1.7], "ωB97M-V": [1.9, 1.6, -1.2], "spread": [1.9, 4.2, 3.7]}, "other_reactions": [{"equation": "NH₂* + Si(OH)(OtBu)₃ → C₁₂H₂₇O₄Si* + NH₃", "doubts": ["Some of these results are doubtful; see the notes after them."], "r²SCAN+rVV10": {"reaction_energy_with_the_by_product_in_the_gas_eV": -1.51, "the_same_with_the_product_settled_to_a_lower_form_which_the_rates_do_not_use_eV": -1.71}, "notes_on_the_results": {"doubts": ["Another proposed path, which might be lower, came to nothing in DFT.", "On its path the molecule comes near its periodic image, so the values include that contact."]}}], "notes_on_the_results": {"doubts": ["The bound molecule comes within 2.7 Å of its periodic image, so its energy includes that contact."]}}}, "inhibitor_on_the_clean_surfaces": {"W(110)": {"cell": "1.13 nm², 64 atoms before the gas, 3×3 k-points and 510 eV", "whole_molecule": {"held_by": "1 bond between its N and the face's W", "shortest_distances_Å": {"its N to the face's W": 2.41}, "its_most_stretched_bond": "Si–N, by 6%", "bader_charge_of_the_bound_molecule_e": -0.08, "binding_energy_eV": {"r²SCAN+rVV10": -1.38, "rev-vdW-DF2": -1.11, "optB88-vdW": -1.14, "spread": "0.27 eV (20%)"}, "vibrations": "calculated", "desorption": {"log10_prefactor_per_second_at_250_C": 19.1, "log10_rate_constant_per_second": {"r²SCAN+rVV10": [3.1, 6.2, 8.3], "rev-vdW-DF2": [6.4, 8.8, 10.5], "optB88-vdW": [6.1, 8.6, 10.2], "spread": [3.3, 2.6, 2.2]}}}, "fastest_reaction_by_r²SCAN+rVV10_at_250_C": {"equation": "SiMe₃(NMe₂) → C₅H₁₄NSi* + H*, by C–H scission", "doubts": ["Some of these results are doubtful; see the notes after them."], "sort": "scission of one of its C–H bonds", "lengths_at_its_top_Å": {"C–H, parting": 1.39}, "bader_charge_of_the_gas's_atoms_at_its_end_e": -1.13, "barrier_eV": {"r²SCAN+rVV10": 0.32, "rev-vdW-DF2": 0.34, "optB88-vdW": 0.43, "spread": "0.11 eV (34%)"}, "top_eV": {"r²SCAN+rVV10": -1.06, "rev-vdW-DF2": -0.76, "optB88-vdW": -0.7, "spread": "0.36 eV (34%)"}, "reaction_energy_eV": {"r²SCAN+rVV10": -2.61, "rev-vdW-DF2": -2.16, "optB88-vdW": -2.03, "spread": "0.58 eV (22%)"}, "vibrations": "calculated", "log10_prefactor_per_second_at_250_C": 12.1, "notes_on_the_results": {"doubts": ["Its reaction energy is that of a lower form of the product, to which no way was calculated."]}}, "log10_rate_of_the_fastest_reaction_per_site_per_second": {"r²SCAN+rVV10": [5.4, 5.3, 5.3], "rev-vdW-DF2": [5.4, 5.3, 4.8], "optB88-vdW": [5.4, 5.2, 4.4], "spread": [0.0, 0.1, 0.9]}, "other_reactions": [{"equation": "SiMe₃(NMe₂) → SiMe₃* + NMe₂*", "doubts": ["Some of these results are doubtful; see the notes after them."], "r²SCAN+rVV10": {"reaction_energy_eV": -2.57}, "notes_on_the_results": {"doubts": ["No path was found.", "On its path the molecule comes near its periodic image, so the values include that contact."]}}]}, "Si₃N₄": {"cell": "1.16 nm², 105 atoms before the gas, 1×1 k-points and 510 eV", "whole_molecule": {"held_by": "1 hydrogen bond between its N and the face's H", "shortest_distances_Å": {"its N to the face's H": 2.12}, "bader_charge_of_the_bound_molecule_e": 0.01, "binding_energy_eV": {"r²SCAN+rVV10": -0.71, "rev-vdW-DF2": -0.63, "optB88-vdW": -0.85, "HSE06-D3(BJ)": -0.76, "ωB97M-V": -0.79, "spread": "0.22 eV (31%)"}, "vibrations": "calculated", "desorption": {"log10_prefactor_per_second_at_250_C": 17.7, "log10_rate_constant_per_second": {"r²SCAN+rVV10": [10.6, 12.0, 12.9], "rev-vdW-DF2": [11.5, 12.8, "at once"], "optB88-vdW": [9.0, 10.7, 11.8], "HSE06-D3(BJ)": [10.0, 11.5, 12.5], "ωB97M-V": [9.7, 11.3, 12.3], "spread": [2.5, 2.1, null]}}}, "fastest_reaction_by_r²SCAN+rVV10_at_250_C": {"equation": "N–H* + SiMe₃(NMe₂) → N–SiMe₃* + HNMe₂", "sort": "exchange of its NMe₂ with the face's N–H", "lengths_at_its_top_Å": {"N–H, parting": 1.58, "H–N, forming": 1.1, "Si–N, forming": 2.41}, "barrier_eV": {"r²SCAN+rVV10": 1.38, "rev-vdW-DF2": 1.32, "optB88-vdW": 1.37, "HSE06-D3(BJ)": 1.37, "ωB97M-V": 1.45, "spread": "0.13 eV (9%)"}, "top_eV": {"r²SCAN+rVV10": 0.67, "rev-vdW-DF2": 0.69, "optB88-vdW": 0.52, "HSE06-D3(BJ)": 0.61, "ωB97M-V": 0.66, "spread": "0.17 eV (25%)"}, "reaction_energy_with_the_by_product_in_the_gas_eV": {"r²SCAN+rVV10": -0.42, "rev-vdW-DF2": -0.34, "optB88-vdW": -0.43, "HSE06-D3(BJ)": -0.54, "ωB97M-V": -0.44, "spread": "0.20 eV (48%)"}, "desorption_barrier_of_the_by_product_eV": {"r²SCAN+rVV10": 0.5, "rev-vdW-DF2": 0.45, "optB88-vdW": 0.59, "HSE06-D3(BJ)": 0.53, "ωB97M-V": 0.55, "spread": "0.14 eV (28%)"}, "vibrations": "calculated", "log10_prefactor_per_second_at_250_C": 11.4}, "log10_rate_of_the_fastest_reaction_per_site_per_second": {"r²SCAN+rVV10": [-9.9, -8.2, -7.1], "rev-vdW-DF2": [-10.1, -8.4, -7.2], "optB88-vdW": [-8.0, -6.8, -5.9], "HSE06-D3(BJ)": [-9.2, -7.7, -6.6], "ωB97M-V": [-9.8, -8.1, -7.0], "spread": [2.1, 1.6, 1.3]}}}, "inhibitor_layers": {"W(110)": {"form": "a layer of SiC₅H₁₄N from SiMe₃(NMe₂), held by C–W and N–W bonds (SiMe₃(NMe₂) → SiC₅H₁₄N* + ½ H₂)", "molecules_in_the_cell": 3, "molecules_per_nm2": 2.0, "height_Å": 5.4, "bonds_to_the_face": {"Si–W": {"for_each_molecule": 0.3, "mean_Å": 3.18}, "C–W": {"for_each_molecule": 2.3, "mean_Å": 2.36}, "N–W": {"for_each_molecule": 1.0, "mean_Å": 2.4}}, "share_of_the_face_hidden_from_above": 0.84, "widest_opening_from_above_Å": 1.4, "widest_opening_with_one_missing_Å": 7.0, "energy_of_adding_the_first_eV": {"r²SCAN+rVV10": -1.63, "rev-vdW-DF2": -1.39, "optB88-vdW": -1.34, "spread": "0.29 eV (18%)"}, "loss_by_heat": {"equation": "C₅H₁₄NSi* → CH₂* + C₄H₁₂NSi*", "doubts": ["Only the scission of one of each molecule's Si–C bonds was searched. Its other bonds may part far sooner.", "Some of these results are doubtful; see the notes after them."], "top_eV": {"r²SCAN+rVV10": 0.15, "rev-vdW-DF2": 0.16, "optB88-vdW": 0.23, "spread": "0.08 eV (53%)"}, "reaction_energy_eV": {"r²SCAN+rVV10": -0.3, "rev-vdW-DF2": -0.24, "optB88-vdW": -0.12, "spread": "0.18 eV (60%)"}, "vibrations": "calculated and estimated", "log10_rate_of_crossing_its_top_per_molecule_per_second": {"r²SCAN+rVV10": [10.7, 11.0, 11.3], "rev-vdW-DF2": [10.5, 10.9, 11.1], "optB88-vdW": [9.7, 10.2, 10.6], "spread": [1.0, 0.8, 0.7]}, "notes_on_the_results": {"doubts": ["By r²SCAN+rVV10 at 250 °C its product mostly falls back, so its rate of crossing is an upper limit on its decomposing by this path.", "In C₅H₁₄NSi* → CH₂* + C₄H₁₂NSi* nothing was followed to the gas. Its products lie where the path ended, which may be far above their lowest places. So the molecule may decompose nearly as fast as it crosses that top."]}}, "loss_by_H₂O": {"equation": "C₅H₁₄NSi* + H₂O → SiMe₃(NMe₂) + OH*", "doubts": ["Some of these results are doubtful; see the notes after them."], "top_eV": {"r²SCAN+rVV10": 0.29, "rev-vdW-DF2": 0.3, "optB88-vdW": 0.22, "spread": "0.08 eV (28%)"}, "reaction_energy_with_the_by_product_in_the_gas_eV": {"r²SCAN+rVV10": 0.43, "rev-vdW-DF2": 0.32, "optB88-vdW": 0.3, "spread": "0.13 eV (30%)"}, "the_same_with_the_product_settled_to_a_lower_form_which_the_rates_do_not_use_eV": {"r²SCAN+rVV10": 0.1, "rev-vdW-DF2": 0.02, "optB88-vdW": 0.02, "spread": "0.08 eV (80%)"}, "vibrations": "calculated", "log10_rate_per_molecule_per_second": {"r²SCAN+rVV10": [-1.4, -0.8, -0.4], "rev-vdW-DF2": [-1.6, -1.0, -0.5], "optB88-vdW": [-0.6, -0.1, 0.2], "spread": [1.0, 0.9, 0.7]}, "notes_on_the_results": {"doubts": ["The layer is crowded, in that its weakest molecule gains 0.3 eV less than a lone one in r²SCAN+rVV10. Any one molecule's loss can relieve that, so a fast loss may only thin the layer."]}}}, "Si₃N₄": {"no_layer": "No layer was built, since by r²SCAN+rVV10 the whole molecule leaves within a second even at 100 °C, and no reaction that was found would leave a lasting product within an hour at 1 kPa and up to 400 °C."}}, "precursor_on_a_full_layer": {"W(110)": {"note": "These take the layer as given, though r²SCAN+rVV10 doesn't show it to stay at 150 or 250 or 350 °C.", "cell": "1.48 nm², with 147 atoms in the slab and its layer, 2×2 k-points and a cutoff of 540 eV", "not_searched": ["The clean face's reaction Si(OH)(OtBu)₃ → C₁₂H₂₇O₄Si* + H*, by C–H scission wasn't searched here."], "whole_molecule": {"held_by": "no bond or hydrogen bond, going by distances", "shortest_distances_Å": {"its H to an inhibitor's H": 2.04}, "height_of_its_Si_above_the_undisturbed_layer's_highest_heavy_atom_Å": 1.8, "bader_charge_of_the_bound_molecule_e": -0.01, "binding_energy_eV": {"r²SCAN+rVV10": -0.85, "rev-vdW-DF2": -0.78, "optB88-vdW": -1.13, "spread": "0.35 eV (41%)"}, "vibrations": "estimated", "desorption": {"log10_prefactor_per_second_at_250_C": 19.7, "log10_rate_constant_per_second": {"r²SCAN+rVV10": [10.8, 12.6, "at once"], "rev-vdW-DF2": [11.7, "at once", "at once"], "optB88-vdW": [7.6, 9.9, 11.5], "spread": [4.1, null, null]}}}, "fastest_reaction_by_r²SCAN+rVV10_at_250_C": {"equation": "Si(OH)(OtBu)₃ → Si(OtBu)₃* + OH*, where the product has changes beyond this equation (1 O–H bond parted and 1 Si–H bond formed)", "doubts": ["Some of these results are doubtful; see the notes after them."], "sort": "scission of its Si–OH bond", "lengths_at_its_top_Å": {"Si–O, parting": 2.53}, "barrier_eV": {"r²SCAN+rVV10": 3.33, "rev-vdW-DF2": 3.28, "optB88-vdW": 3.21, "spread": "0.12 eV (4%)"}, "top_eV": {"r²SCAN+rVV10": 2.48, "rev-vdW-DF2": 2.5, "optB88-vdW": 2.08, "spread": "0.42 eV (17%)"}, "vibrations": "estimated", "log10_prefactor_per_second_at_250_C": 11.5, "notes_on_the_results": {"doubts": ["Its saddle wasn't followed down to the reactants and the products.", "Its product is a neutral SiC₁₂H₂₈O₃ with no bond to the face or the layer, which could desorb. That wasn't calculated, so its rate isn't that of anything's staying, and leaves out any escape before that product falls back.", "Other bonds changed too, or an inhibitor was pushed up, and the energies include that.", "The single point of the reaction's top lies 0.15 eV below the run that made its structure, so the two are probably in different electronic states."]}}, "log10_rate_of_the_fastest_reaction_per_site_per_second": {"r²SCAN+rVV10": [-33.6, -28.0, -24.2], "rev-vdW-DF2": [-33.9, -28.2, -24.4], "optB88-vdW": [-28.9, -24.2, -21.0], "spread": [5.0, 4.0, 3.4]}}}, "precursor_on_a_layer_with_one_molecule_missing": {"W(110)": {"note": "These take the layer as given, though r²SCAN+rVV10 doesn't show it to stay at 150 or 250 or 350 °C.", "cell": "1.48 nm², with 126 atoms in the slab and its layer, 2×2 k-points and a cutoff of 540 eV", "not_searched": ["The clean face's reaction Si(OH)(OtBu)₃ → C₁₂H₂₇O₄Si* + H*, by C–H scission wasn't searched here."], "whole_molecule": {"held_by": "no bond or hydrogen bond, going by distances", "shortest_distances_Å": {"its H to the face's W": 2.76}, "height_of_its_Si_above_the_undisturbed_layer's_highest_heavy_atom_Å": -0.3, "bader_charge_of_the_bound_molecule_e": -0.17, "binding_energy_eV": {"r²SCAN+rVV10": -1.42, "rev-vdW-DF2": -1.26, "optB88-vdW": -1.67, "spread": "0.41 eV (29%)"}, "vibrations": "estimated", "desorption": {"log10_prefactor_per_second_at_250_C": 19.7, "log10_rate_constant_per_second": {"r²SCAN+rVV10": [4.1, 7.1, 9.1], "rev-vdW-DF2": [6.0, 8.7, 10.4], "optB88-vdW": [1.1, 4.7, 7.0], "spread": [4.9, 4.0, 3.4]}}}, "fastest_reaction_by_r²SCAN+rVV10_at_250_C": {"equation": "Si(OH)(OtBu)₃ → Si(OtBu)₃* + OH*", "doubts": ["Some of these results are doubtful; see the notes after them."], "sort": "scission of its Si–OH bond", "lengths_at_its_top_Å": {"Si–O, parting": 2.09}, "barrier_eV": {"r²SCAN+rVV10": 1.28, "rev-vdW-DF2": 1.47, "optB88-vdW": 1.63, "spread": "0.35 eV (27%)"}, "top_eV": {"r²SCAN+rVV10": -0.14, "rev-vdW-DF2": 0.21, "optB88-vdW": -0.04, "spread": "0.35 eV (250%)"}, "reaction_energy_eV": {"r²SCAN+rVV10": -1.29, "rev-vdW-DF2": -0.83, "optB88-vdW": -1.07, "spread": "0.46 eV (36%)"}, "vibrations": "estimated", "log10_prefactor_per_second_at_250_C": 9.7, "notes_on_the_results": {"doubts": ["By r²SCAN+rVV10 at 250 °C its product mostly falls back, so its rate rests on the assumed further step, and would be higher if that is quicker, as when its parts move apart on the metal or one of them desorbs."]}}, "log10_rate_of_the_fastest_reaction_per_site_per_second": {"r²SCAN+rVV10": [-4.9, -6.2, -8.1], "rev-vdW-DF2": [-9.0, -10.5, -11.8], "optB88-vdW": [-9.2, -8.4, -9.9], "spread": [4.3, 4.3, 3.7]}, "other_reactions": [{"equation": "Si(OH)(OtBu)₃ → Si(OH)(OtBu)₂* + OtBu*", "doubts": ["Some of these results are doubtful; see the notes after them."], "r²SCAN+rVV10": {"reaction_energy_eV": -0.35}, "notes_on_the_results": {"doubts": ["At 250 °C its product mostly falls back.", "Its saddle wasn't followed down to the reactants and the products."]}}]}}, "comparison": {"about": "These are calculated steps on ideal slabs, and no forecast of whether or where a film grows, even where the methods agree. A rule that we built on such steps called 22 of 50 published cases of selective deposition rightly (44%), where always saying “no selectivity” gets 25. What follows comes from the same states as the rates above. The precursor's uptake is how often an empty site gains it for at least a second. Where the bound molecule stays that long, every collision is assumed to count, less any that a calculated saddle before that state turns back. Otherwise it's the collisions times the chance of its likeliest reaction that leaves its central atom there. It has a range where a product can fall back or carry that atom off, or where the whole molecule, if it ignored its neighbours, would fill most sites but leaves within a second, as the further step that uses that state up takes a second or no time. Where r²SCAN+rVV10 has a by-product leave within that second, its calculated exit is the further step, and gives no range. By our own criterion the inhibitor stays where a lone molecule takes the layer's form within 100 s at 100 Pa, and then can't return to the gas within a second. A form that loses an H to a metal, or an acidic one to a bare metallic nitride's N or a metal's adsorbed O (whose hop to the metal is assumed), stays instead unless it's over 0.2 eV uphill in free energy, with that H adsorbed or gone as H₂ at 0.1 Pa, and always where we lack the H's energy. The layer is then taken to be complete, unless heat removes one of its molecules, or takes one over the top of a scission on a metal (other than a β hydrogen's), within a second, which may only thin it, and the precursor then has no rate. Nor has it where a form that wouldn't last crosses such a top, or loses one of two fragments other than H, sooner than it returns to the gas. Otherwise, where no form stays the surface is taken to be clean, though a few molecules may still break there, and where only another form does, whose layer wasn't calculated, the precursor has no rate. A layer is full by our own cut-off on what a further molecule gains, and a missing molecule's site is as it was before the inhibitor came. Further bonds, cross-links and reactions of a molecule's leftover ligands are left out, and only a few sorts of loss were searched. A form that has given off a by-product is assumed not to return, though on a hydroxylated oxide it might, by taking a neighbouring OH's proton.", "the_inhibitor's_fate": {"W(110)": {"note": "These leave out a possible way of decomposing, which wasn't searched.", "r²SCAN+rVV10": ["thins or decomposes", "thins or decomposes", "thins or decomposes"], "rev-vdW-DF2": ["thins or decomposes", "thins or decomposes", "thins or decomposes"], "optB88-vdW": ["thins or decomposes", "thins or decomposes", "thins or decomposes"]}, "Si₃N₄": {"r²SCAN+rVV10": ["reacts too slowly to stay", "reacts too slowly to stay", "reacts too slowly to stay"], "rev-vdW-DF2": ["reacts too slowly to stay", "reacts too slowly to stay", "reacts too slowly to stay"], "optB88-vdW": ["reacts too slowly to stay", "reacts too slowly to stay", "reacts too slowly to stay"], "HSE06-D3(BJ)": ["reacts too slowly to stay", "reacts too slowly to stay", "reacts too slowly to stay"], "ωB97M-V": ["reacts too slowly to stay", "reacts too slowly to stay", "reacts too slowly to stay"]}}, "log10_of_the_precursor's_uptake_on_W(110)_over_that_on_Si₃N₄": {"without the inhibitor": {"r²SCAN+rVV10": ["0.0 to 1.6", 3.5, "3.3 to 6.1"], "rev-vdW-DF2": [2.5, "3.2 to 5.5", "3.8 to 7.8"], "optB88-vdW": [0.0, "0.1 to 1.1", "0.6 to 4.1"], "spread": [2.5, 4.4, 3.7]}}, "at_250_C": {"the inhibitor": "By r²SCAN+rVV10, on W(110) the inhibitor thins or decomposes, and on Si₃N₄ it reacts too slowly to stay. On W(110) heat breaks up a better-held molecule of the layer in very roughly 10^-11 s (C₅H₁₄NSi* → CH₂* + C₄H₁₂NSi*, -0.3 eV), though its fragments may rejoin. What that leaves can differ from the calculated gap. On W(110) H₂O removes a better-held molecule of the layer in about 10^1 s (C₅H₁₄NSi* + H₂O → SiMe₃(NMe₂) + OH*, +0.4 eV), which may only thin it, as it's crowded. What that leaves can differ from the calculated gap.", "without the inhibitor": "By r²SCAN+rVV10, on W(110) the precursor is taken up by reacting (Si(OH)(OtBu)₃ → Si(OH)(OtBu)₂* + OtBu*), at about 10^4 s⁻¹. On Si₃N₄ the precursor is taken up by reacting (Si(OH)(OtBu)₃ → C₁₂H₂₇O₄Si* + H*, by O–H scission, opening one of the face's Si–N bonds), at about 10^1 s⁻¹. On Si₃N₄ that reaction may have an easier way than the one that is given, so the rate may be too low. Its calculated uptake is at least tenfold faster on W(110) by r²SCAN+rVV10 and rev-vdW-DF2, but left undecided between the two by optB88-vdW. It's over 1 s⁻¹ on both by r²SCAN+rVV10 and optB88-vdW."}}, "run_times": {"about": "Measured hours of all the calculations that this pair draws on, most of which other records share. A card is a GPU.", "programs": ["dft", "dft", "PET-MAD-S 1.6.0", "simple-dftd3 1.7"], "r²SCAN+rVV10": {"core_hours": 2188.74}, "rev-vdW-DF2": {"core_hours": 183.22}, "optB88-vdW": {"core_hours": 174.28}, "HSE06-D3(BJ)": {"core_hours": 24.59, "card_hours": 0.03}, "ωB97M-V": {"core_hours": 58.98, "card_hours": 0.06}, "searches, and other runs": {"core_hours": 591.26, "card_hours": 0.29}}}